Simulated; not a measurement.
{"formula": "As2Te3", "space_group": "C2/m", "property": "the elastic constants, and the bulk, shear and Young's moduli", "method": {"name": "small strains, starting from the crystal as relaxed in optB88-vdW", "program": "VASP 6.6.1", "run_in": "optB88-vdW", "as_run": ["VASP strained the relaxed crystal, in optB88-vdW."], "by_quantity": ["bulk modulus: optB88-vdW, Hill's mean"], "in_general": "The cell is strained slightly along each independent direction, its atoms are relaxed, and the elastic constants are read from the stresses, in the ground state's own method and magnetic order. The moduli are Hill's means for a dense polycrystal at 0 K. They say how a perfect crystal gives at first, and nothing of when it yields or breaks. Our DFT code, VASP or ABINIT gives the forces and stresses, and our own scripts fit the constants to them. Outside our DFT code they also relax the atoms, and they correct VASP's stress for its cutoff.", "caveats": ["The moduli of chains, molecules or separate atoms can depend strongly on how dispersion forces are treated. In our tests on seven such crystals, rVV10 multiplied r²SCAN's bulk modulus by 1.0 to 2.1, most in a noble gas and least in those with hydrogen bonds."]}, "notes": ["VASP strained the relaxed crystal, in optB88-vdW.", "The moduli of chains, molecules or separate atoms can depend strongly on how dispersion forces are treated. In our tests on seven such crystals, rVV10 multiplied r²SCAN's bulk modulus by 1.0 to 2.1, most in a noble gas and least in those with hydrogen bonds."], "caution": "Some of these results are doubtful; see the notes after them.", "values": {"bulk_modulus_in_GPa": 26, "shear_modulus_in_GPa": 18, "Young's_modulus_in_GPa": 43}, "structure": {"cell": {"a": 14.569, "b": 4.096, "c": 10.061, "beta": 96.03}, "sites": [["As", "4i", 0.1174, 0, 0.4415], ["As", "4i", 0.2975, 0, 0.8597], ["Te", "4i", 0.1257, 0, 0.964], ["Te", "4i", 0.2805, 0, 0.3384], ["Te", "4i", 0.4678, 0, 0.7141]], "relaxed_in": "optB88-vdW", "starting_structure": "a measured one from the Crystallography Open Database"}, "notes_on_the_results": {"notes": ["Elastic constants in GPa (atoms relaxed under strains of about 1%, x along a and y in the plane of a and b): C₁₁ = 38.4, C₁₂ = 8.3, C₁₃ = 9.0, C₂₂ = 83.8, C₂₃ = 26.0, C₃₃ = 41.6, C₄₄ = 35.5, C₅₅ = 15.9, C₆₆ = 11.0, C₁₅ = −6.5, C₂₅ = 10.6, C₃₅ = 0.6, C₄₆ = 7.5.", "A polycrystal, by Hill's mean: bulk modulus 25.6 GPa, shear modulus 17.5 GPa, Young's modulus 42.8 GPa, Poisson's ratio 0.22. The crystal is so anisotropic that the mean is only a rough guide, since Reuss's and Voigt's bounds put the shear modulus between 14.5 and 20.5 GPa."]}, "run_times": {"this_calculation": ["The learned potential PET-OMat, finite-difference Hessian to precondition DFT's relaxation, 9 runs (10 atoms): 8 to 11 s each on 4 vCPUs (AMD EPYC), summing to 87 s.", "VASP, optB88-vdW relaxation in a fixed cell for the elastic constants, 9 runs (10 atoms, 1,176 k-points): from 19 min (3 steps) to 75 min (4 steps) on 16 vCPUs, summing to 7.0 h.", "VASP, optB88-vdW single point for the elastic constants (10 atoms, 1,176 k-points): 9.0 min on 16 vCPUs (AMD EPYC).", "Together these used 115 vCPU-hours."]}}